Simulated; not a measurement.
{"formula": "Sr2InTaO6", "space_group": "C2/m", "property": "point defect", "of": {"defect": "Sr vacancy"}, "method": {"name": "r²SCAN supercell at one k-point, searched from several starting structures in PBEsol, corrected for its size, and set against HSE06's band edges", "program": "VASP 6.6.1, with our DFT code for the band edges and the permittivity, and pydefect 0.10.1 for the correction", "known_error": "This sort of defect wasn't checked systematically, but donors' levels deeper than 0.1 eV were 0.4 eV from measured ones on average, and anion vacancies' 0.6 eV, and localised holes were up to 0.8 eV too deep; formation energies were 0.5 eV off for Schottky and Frenkel pairs, nearly all in halides, and a like calculation of neutral oxygen vacancies was 0.8 eV off."}, "notes": ["Charges from +4 to −2 were calculated, in a supercell of 60 atoms whose images lie 9.9 Å apart. There, at one mean-value k-point, away from Γ, VASP relaxed 45 defect structures with PBEsol, and then, with r²SCAN, the best at each charge that the defect held. A relaxation stops, often at its first step in the second functional, once it is predicted to gain under 4 meV more in the first or 8 meV in the second, and that gain is counted. One that runs out of steps may have up to 50 meV left. The size correction (after Kumagai and Oba) uses a static permittivity of 18 to 32 by axis.", "Only the nearest neighbours are listed, so longer bonds may be left out. In such a compound of Ta, HSE06's gap may be too wide as well as too narrow, and the levels' depths err with it. The edges' error also passes into the formation energies of charged states, and of those with a shallow or localised carrier.", "The remaining notes are on the crystal's structure and ground state.", "In a wide-gap oxide of Ti, V, Nb, Ta, Mo or W, the gap in r²SCAN is typically 0 to 15% below the measured edge of absorption, by our tests."], "caution": "Some of these results are doubtful; see the notes after them.", "structure": {"cell": {"a": 9.923, "b": 5.746, "c": 5.785, "beta": 125.39}, "sites": [["Sr", "4i", 0.2495, 0, 0.7412], ["In", "2a", 0, 0, 0], ["Ta", "2d", 0, 0.5, 0.5], ["O", "4i", 0.261, 0, 0.1848], ["O", "8j", 0.0415, 0.2585, 0.3029]], "relaxed_in": "r²SCAN", "starting_structure": "a calculated one from the Materials Project"}, "values": {"host_band_gap_eV": 5.72, "stable_charges": [2, -1, -2], "further_charges_may_be_stable": true, "transition_levels": [{"charges": "+2/-1", "above_valence_band_eV": 0.93, "below_conduction_band_eV": 4.8}, {"charges": "-1/-2", "above_valence_band_eV": 1.13, "below_conduction_band_eV": 4.59, "kind": "hole localised at the defect"}], "formation_energy_with_fermi_level_at_valence_band_top_eV": {"+4": 2.2, "+2": 2.01, "0": 4.37, "-1": 4.79, "-2": 5.92}, "formation_energy_with_fermi_level_in_mid_gap_eV": 0.2, "growth_for_these_energies": {"favours_the_defect": "most", "chemical_potentials_from_elements_at_0_K_eV": {"Sr": -5.68}, "in_equilibrium_with": ["O₂ gas at 1000 K and 1 bar", "solid In₂O₃ from the Materials Project", "solid Sr₂Ta₂O₇ from the Materials Project"]}, "opposite_growth": {"chemical_potentials_from_elements_at_0_K_eV": {"Sr": -2.55}, "in_equilibrium_with": ["elemental In", "solid SrO from the Materials Project", "solid Sr₆Ta₂O₁₁ (structure by analogy)"], "adds_to_formation_energy_eV": 3.13}, "unpaired_electrons": {"+2": 0, "-1": 1, "-2": 0}, "capture_of_a_carrier": {"charge_before": -1, "captures": "electron", "zero_phonon_line_eV": 4.59, "relaxation_energy_eV": 1.33, "mean_phonon_energy_meV": 48, "huang_rhys_factor": 27.5, "classical_barrier_to_nonradiative_capture_eV": 2.0, "emission_peak_if_radiative_eV": 3.26, "emission_width_at_300_K_eV": 0.7}}, "ground_state": {"method": "r²SCAN", "program": "our DFT code", "energy_above_hull_meV_per_atom": 0, "magnetic_order": "none"}, "notes_on_the_results": {"notes": ["Aligned by the mean electrostatic potential, HSE06's valence-band top lies 0.75 eV below r²SCAN's, and its conduction-band bottom 0.30 eV above r²SCAN's, whose gap is 4.67 eV with the supercell's settings. These values leave out spin–orbit coupling, which narrows the ground state's gap by 0.02 eV. Unless it is said below, a deep level stays put while those edges move, so its depth changes by that edge's shift.", "The level (+2/−1) is where those two charges cross, but the charge +1 may be stable between them, since its electron might trap itself in so polar a crystal, and no distortion that would trap it was calculated. Whatever that state's energy, the charges +2 and 0 cross 1.18 eV above the valence-band top and 4.55 eV below the conduction-band bottom. At the level (−1/−2) the hole is localised on a single O (one with 1 In, 3 Sr and 1 Ta neighbours). Its energy is taken from the orbital that it empties, in the distorted cell with that orbital filled, since r²SCAN would spread it out, and moves with the valence-band top from r²SCAN to HSE06.", "At a charge of −2, its 7 nearest O (at first 2.50 to 2.92 Å away) move about 0.2 Å outwards. At a charge of +2, one O atom nearby moves 3.2 Å, into the empty site, and then has 2 O at 1.48 Å. At a charge of −1 the defect has the localised hole. 73% of its orbital is on one O, with 13% on another O nearby. The first O's bond to Ta, of 1.91 Å, lengthens by 0.20 Å, its bond to In, of 2.11 Å, lengthens by 0.06 Å, and its 3 bonds to Sr, of 2.96 to 3.16 Å, change by between −0.22 and +0.30 Å. The O moves 0.26 Å relative to those neighbours.", "At a charge of +4 it or the atoms near it can rearrange, but the best such structure that was found misses being stable by 0.19 eV where it comes nearest: one O atom nearby moves 2.8 Å, into the empty site, and then has 2 O at 1.41 to 1.58 Å, and 4 atoms have between them formed 3 O–O bonds of 1.41 to 1.58 Å.", "At a charge of −1 the defect can capture an electron from the conduction-band bottom, which frees 4.59 eV. The atoms then move, by 3.7 amu^½ Å in mass-weighted distance, and give 1.33 eV to phonons, so the emission peaks at 3.26 eV. Of that relaxation, 0.41 eV is the correction for the cell's size, mostly for the ions' polarisation beyond it. The motion and its forces are only those within the cell. By the forces that set off that motion, the phonons' mean energy is 48 meV, and so the Huang–Rhys factor is 28. That makes the band 0.60 eV wide at half its height in the cold, and 0.70 eV at 300 K. The two states' parabolas cross 2.0 eV up, which is the classical barrier to capture without light. Any error in HSE06's gap passes into these energies. Stiff modes rule the phonons' mean energy, so the Huang–Rhys factor is a lower bound. The electron is taken from its band's edge, though by this method it first traps itself in this crystal, by 0.34 eV, which would lower the zero-phonon line by as much. In our tests in GaN, this method's emission peaks were 0.15 to 0.9 eV too low.", "At a charge of +2 and 0 at least one starting structure didn't settle, or rearranged the whole cell, and is left out. At a charge of 0 or above, the vacancy's holes can bond the anions around it in many ways. So further starting structures brought those anions together, or moved one towards the empty site. The most promising new structures, if any, were also relaxed in r²SCAN, and count where it finds them clearly lower. A still lower one isn't ruled out.", "These further numbers aren't settled. States at a charge of +3 and +1 aren't counted, since this method can't put a further, loosely held hole on the same footing as the trapped first one. If they are counted, then by r²SCAN's own states, at +4, +3, +2, +1, 0 and −2, without the trapped one, (+3/+2) lies 0.59 eV above the valence-band top, (+2/−2) lies 0.98 eV above the valence-band top and the metastable (+2/+1) lies 2.36 eV above the valence-band top. A carrier in a wide orbital is counted from its band edge there, and moves with it from r²SCAN to HSE06. The energy of so spread a hole depends on the cell. At its one k-point, the perfect crystal's highest filled level lies 0.10 eV below the valence-band top.", "With the Fermi level at the conduction-band bottom, In on Sr's site and a distant vacancy of In together cost 2.9 eV less, so there this vacancy may turn into such a pair. By this method a hole also traps itself in the perfect crystal, by 0.60 eV, so no more than the rest of its depth binds it to the defect.", "O₂ is taken as no richer than at 1000 K and 1 bar, and all else is at 0 K. With the Fermi level less than 2.76 eV below the conduction-band bottom its energy is below zero, so it would form until it had pushed the Fermi level back.", "Another form of this crystal is 4 meV per atom lower, so this one may be unstable to a distortion that this supercell can't hold."]}, "run_times": {"this_property": ["Our DFT code, r²SCAN single point (10 atoms, 4×4×4 k-mesh): 10 s on 4 vCPUs (AMD EPYC).", "Our DFT code, HSE06 single point with band energies (10 atoms, 48 k-points, bands at 4 k-points): 37 s on 16 vCPUs (AMD EPYC).", "Our DFT code, r²SCAN single point with band energies (10 atoms, 5×5×5 k-mesh, bands at 4 k-points): 11 s on 4 vCPUs (AMD EPYC).", "Our DFT code, r²SCAN DFPT Γ-point phonons, permittivity and Born charges with their ground state (10 atoms, 4×4×4 k-mesh, further k-points of its own for the field's response): 16 s on 16 vCPUs (AMD EPYC).", "pydefect, finite-size charge corrections, 50 runs: 1 to 6 s each on 4 vCPUs, summing to 2.2 min.", "Its runs, timed or not, include those on the perfect crystal, and any on an element, but not those behind its hull of competing phases."]}}